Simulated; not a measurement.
{"film": "amorphous Ga–Zn oxide (Ga:Zn = 1:2)", "defect": "one added F", "series": "Added F atoms in amorphous Ga–Zn oxide (Ga:Zn = 1:2), from site to site", "method": "Plane-wave PAW DFT in our DFT code, at the one k-point (¼, ¼, ¼) and at the film's own fixed lattice. r²SCAN found the structures, with the middle of a smooth cutoff at 330 eV in the searches and then at 540 eV. HSE06, DD-PBE0 and HISS are single points at those structures, at 510 eV. DD-PBE0 has 1/ε∞ = 0.302 of exact exchange, by the film's calculated ε∞, and HISS is a double range-separated hybrid. An even number of electrons was relaxed without spin, and then tested for a lower magnetic state in r²SCAN, but not in the hybrids. \"HSE06, relaxed\" is no single point, but has each structure converged again in HSE06. At each charge DFT relaxed starting structures about the site. Where a first round of those gave a form of the wanted sort, with an even number of electrons, a learned potential proposed more. The lowest form of that sort was taken, which needn't be the lowest in the cell. Where hops were searched, it then settled, step by step, into any lower minimum that it reaches with its charge kept, either over less than 0.2 eV or, if that minimum is no hop away, by a way no higher than its lowest hop. The film wasn't annealed about it. Only the ion F⁻ was searched, between the film's atoms or in the place of an O that it pushes out. The first starts lay within about 3.5 Å of the chosen O, and were followed wherever they relaxed to. A formation energy has the Fermi level at the same method's conduction edge, counts F from ½F₂ at rest, and has Kumagai and Oba's correction for a charge's images. The edges are from a 2×2×2 mesh through Γ. Electrons that spread over more than a quarter of the atoms are the band's, and give no value. Atoms' charges and spins, lengths and harmonic wavenumbers are r²SCAN's, the last with all but the defect's own atoms held. A free energy adds the ideal gases, those atoms' modes and an O₂'s spin states, less the chosen O's three modes for each O of the film that those atoms include or replace, and no other change in the film's vibrations or edges. To see whether the glass itself had relaxed, each of r²SCAN's forms was undone and relaxed, which can miss a gain. A form one hop away wasn't, and may include one. It's the end of a hop that was recorded, and others may end lower. In, Ga and Zn count as bonded to O, F or N within 2.65, 2.35 and 2.5 Å, and to Cl within 0.35 more. Two anions are bonded within 2.1 Å, or 2.3 with Cl. A metal's count of O leaves out an added O₂. Its bond to O is broken or made if it passes that length by 0.15 Å on both sides. Coordinates are in Å from the middle of the defect's anions, or from the O that has most of a lone hole, as are a form's distances to the chosen site and to other forms. The film's change leaves out any atom that is added or taken out, with its bonds.", "film's_making": "The film is modelled by 7 cubic, periodic and stoichiometric cells of 156 atoms, with no surface and no hydrogen of their own. A learned potential cooled each from a melt, at 30 K/ps from 1,900 to 700 K, at no pressure. Most compositions were cooled more slowly, but those like this one then tend to crystallise. 1 more of this film's cells was dropped for beginning to crystallise. r²SCAN relaxed the cells to zero pressure, though a cube keeps a shear stress of about 1 GPa, and aged them: it put a vacancy (neutral, and +2) or a proton at each O, or a hydride beside each metal atom, relaxed, undid that and relaxed again, and kept any form that was over 0.04 eV lower with no O–O or metal–metal bond. A wider search can still find lower ones. A sputtered or ALD film isn't made so, and its structure may differ.", "known_errors": "At 30 sites of ten such defects in three compositions, r²SCAN's search was repeated with up to twice the starts and other random shakes. Of their 55 forms, 51 kept their energy within 0.05 eV. The other four differed by 0.3 to 0.5 eV (20 to 35% of r²SCAN's mean gap), two each way, so a search can miss a lower form. In cells four times as large, relaxed again in r²SCAN at the lower cutoff and with no new search, 55 formation energies moved by 0.13 eV, and 39 levels by 0.12 (root mean squares; both about 9% of that gap). Those of charged added O, of two holes and of two trapped electrons moved by up to 0.5. At the same structures, 16 r²SCAN levels differed in VASP by 0.04 eV, and 47 formation energies by 0.08 (root mean squares; 3 and 6% of that gap).", "lab_check": "No energy or level of this defect in an amorphous film was compared with a measurement, so those and their trends with composition are unchecked. In crystals, the enthalpies of making ZnF₂ and GaF₃ from their metals' oxides and F₂, with O₂ given off, were compared with measured ones, at 298 K and with r²SCAN's harmonic modes. HSE06's were 2.5% off (0.05 eV for each F; a root mean square), within our bar of 0.2 eV, r²SCAN's and DD-PBE0's 3%, and HISS's 6%. HSE06's gap of amorphous InGaZnO₄ is 21% under measured ones, and DD-PBE0's and HISS's are 8 to 9% over.", "cell": {"atoms": "Ga24 Zn48 O84", "side_Å": 12.56, "film's_density_g/cm³": 5.14}, "site": "cell 4, site 120, an O that was chosen at random, apart from its cell's others", "cell's_gap_eV": {"r²SCAN": 1.69, "HSE06": 2.92, "DD-PBE0": 4.14, "HISS": 3.82, "HSE06, relaxed": 2.95}, "calculated_static_permittivity_in_the_correction": 10.6, "charges": [{"charge": "−1", "starting_structures": "45", "it_is": "a fluoride ion", "its_anions": [{"atom": "F", "its_metals_(and_how_many_O_each_has)": "Zn at 2.04 Å (4 O), Zn at 2.11 Å (3 O), Zn at 2.14 Å (3 O)", "Bader_charge_e": -0.8}], "from_the_chosen_site_Å": 7.05, "film's_change": {"furthest_move": "Zn by 0.93 Å", "move_over_0.5_Å": "2 Zn", "bonds_broken": "4 Zn–O", "bonds_made": "1 Zn–O"}, "atoms_within_3.5_Å_xyz": "F 0.00 0.00 0.00; Zn 1.32 -0.89 1.26; Zn 0.26 1.69 1.24; Zn 0.92 -0.97 -1.67; O 2.15 -1.65 -0.41; O -0.79 -0.87 2.50; O -1.45 0.93 -2.24; O 1.63 0.79 2.23; Zn -2.07 1.88 -0.71; O 1.50 0.74 -2.35; O -0.60 2.92 0.05; O -3.10 0.80 0.69; Zn -2.20 0.46 2.44; O -0.32 -1.65 -2.93; Ga 0.04 1.63 -3.07", "its_own_atoms'_wavenumbers_cm⁻¹": [328, 286, 194], "formation_energy_eV": {"r²SCAN": -3.46, "HSE06": -3.55, "DD-PBE0": -4.14, "HISS": -4.22, "HSE06, relaxed": -3.56}, "of_which_the_images'_correction_in_r²SCAN_eV": 0.14, "to_add_for_a_free_energy_eV": {"against": "1 bar of F₂", "100 °C": 0.32}}], "notes": ["At charge −1, this is the form into which it settled while its hops were searched, 0.32 eV under the first search's lowest in r²SCAN."], "note_on_the_runs": "A run of rough relaxations has up to four, with the time of all and the steps of the longest.", "run_times": ["rough r²SCAN relaxations of a search, in our DFT code, 15 runs (156 to 157 atoms): 64 to 1,490 s each on 4 vCPUs (AMD EPYC, Intel Xeon).", "relaxations with a learned potential, and not DFT (157 atoms): 5 s on one shared H100.", "r²SCAN relaxation and single point, in our DFT code, 3 runs (156 to 157 atoms): 247 to 750 s each on 8 vCPUs (Intel Xeon).", "single points in HSE06, DD-PBE0, HISS, with the search for lower states, in our DFT code, 3 runs (156 to 157 atoms): 36 to 53 s each on one H100.", "HSE06 relaxation and single point, in our DFT code, 3 runs (156 to 157 atoms): 19 to 27 s each on one H100.", "r²SCAN force constants by finite differences, in our DFT code, 3 runs (156 to 157 atoms): 165 to 283 s each on 8 vCPUs (AMD EPYC, Intel Xeon).", "the molecule F₂ in each method, with its modes, in our DFT code (2 atoms): 195 s on 8 vCPUs (AMD EPYC).", "single points in r²SCAN, HSE06, DD-PBE0, HISS, with the search for lower states, in our DFT code (156 atoms): 116 s on one H100.", "single points in HSE06, with the search for lower states, in our DFT code (156 atoms): 33 s on one H100."]}